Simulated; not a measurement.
{"formula": "RbMg2Cd2As3", "space_group": "R-3m", "property": "refractive index and optical absorption", "method": {"name": "r²SCAN+rVV10 by independent particles, moved to HSE06's gap, without excitons, local fields, phonons or spin–orbit coupling", "program": "dft", "known_error": "In our tests on 54 crystals with direct gaps over 1.2 eV, it missed the refractive index measured below the gap by 3% on average, while Abbe numbers were about a quarter too high, and absorption near the edge was often only half the measured."}, "caution": "Some of these results are doubtful; see the notes after them.", "values": {"refractive_index_at_long_wavelengths": 3.01, "electronic_permittivity": 9.09, "refractive_index_at_589_nm": 3.28, "refractive_index_at_589_nm_by_polarisation": {"across c": 3.3, "along c": 3.26}, "birefringence_at_long_wavelengths": 0.289, "birefringence_at_589_nm": 0.04, "abbe_number": null, "onset_of_direct_absorption_at_1_per_μm_eV": 0.9, "onset_above_band_gap_eV": 0.05, "onset_of_direct_absorption_at_10_per_μm_eV": 2.05, "direct_absorption_at_589_nm_per_μm": 11, "efficiency_of_an_ideal_solar_cell_0.5_μm_thick_by_direct_absorption_percent": 25.9}, "structure": {"cell": {"a": 4.438, "c": 36.682}, "sites": [["Rb", "3a", 0, 0, 0], ["Mg", "6c", 0, 0, 0.1974], ["Cd", "6c", 0, 0, 0.4143], ["As", "3b", 0, 0, 0.5], ["As", "6c", 0, 0, 0.2679]], "relaxed_in": "r²SCAN+rVV10", "starting_structure": "a calculated one, made by putting other elements into a structure from the Materials Project or the Crystallography Open Database and relaxing it with the learned potential PET-OMat"}, "ground_state": {"method": "r²SCAN+rVV10", "program": "dft", "energy_above_hull_meV_per_atom": 0, "magnetic_order": "none"}, "notes_on_the_results": {"notes": ["Every transition is moved up by 0.27 eV, which makes the least direct gap 0.85 eV, as in HSE06. That is also its band gap.", "The transition across r²SCAN+rVV10's least direct gap, at Γ, is allowed: its Kane energy 2|p|²/m is 6.71 eV, as a mean over polarisations (10 across c and 0.00 along c). That is summed over the 2 transitions within about 0.03 eV of the lowest.", "Some polarisation reaches 1 per μm at 0.88 eV, and at 1.71 eV all of them do, a spread of 0.83 eV. By axis, it is first reached at 0.88 eV across c and 1.71 eV along c.", "Up to 8 eV, the mean ε₂, smoothed by 0.1 eV, has a peak of 18 at 4.2 eV.", "Light of 589 nm lies above the direct gap, so the index there is the real part of a complex one, which we haven't tested and which can change fast with the wavelength. The mean index rises by 0.0581 from 656 to 486 nm, for an Abbe number of 39.2, which doesn't count, since the crystal absorbs at or near those wavelengths.", "Sunlight (AM1.5G) offers 52.2 mA/cm² above the band gap of 0.85 eV, of which a film 500 nm thick on a mirror, with no reflection at its front, absorbs 49.5. With only the radiative loss of a perfect absorber with that gap, a film's efficiency would be 25.9%.", "Spin–orbit coupling, which is left out, narrows the band gap by 0.08 eV, and may move the onsets by as much.", "The onsets share the error of HSE06's gap. In our tests on 27 semiconductors to which it gave under 1 eV, HSE06 missed the measured gap by 0.2 eV on average.", "The remaining notes are on the crystal's structure and ground state.", "At its size, the gap in r²SCAN+rVV10 is typically 20 to 40% too narrow, by our tests, and can be under half the real one."]}, "run_times": {"this_property": ["HSE06 single point with band energies (8 atoms, 100 k-points, bands at 2 k-points): 73 s on 16 vCPUs (Intel Xeon).", "r²SCAN+rVV10 single point with independent-particle optics (8 atoms, 169 k-points, 96 bands, k·p interpolation between the k-points): 77 s on 4 vCPUs (Intel Xeon).", "r²SCAN+rVV10 single point with independent-particle optics (8 atoms, 169 k-points, 1 k-point for the optics, 13 empty bands): 31 s on 4 vCPUs (Intel Xeon).", "Together these used 27 vCPU-minutes."]}}